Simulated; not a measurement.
{"formula": "RbKEu2Bi2", "space_group": "P4mm", "property": "refractive index and optical absorption", "method": {"name": "r²SCAN+rVV10 by independent particles, moved to HSE06's gap, without excitons, local fields, phonons or spin–orbit coupling", "program": "dft", "known_error": "In our test on PbTe, whose gap spin–orbit coupling nearly closes, this method falsely made it a solar cell of 28% efficiency."}, "notes": ["Spin–orbit coupling, which is left out, may change the gap and this spectrum.", "The onsets share the error of HSE06's gap. In our tests on three rock-salt chalcogenides of divalent europium, HSE06's gap was 1 to 1.5 eV narrower than the measured one, and we have no test on its other compounds.", "The remaining notes are on the crystal's structure and ground state.", "r²SCAN can make the volume of a compound of divalent Eu 5% too small.", "r²SCAN puts europium's filled 4f states too high, so the real gap may be much wider than r²SCAN's.", "With spin–orbit coupling a gap in r²SCAN+rVV10 is usually too narrow, so it needn't be nearer the real one than the gap without.", "r²SCAN+rVV10 can choose the wrong magnetic order, or give one to a crystal that really has none."], "caution": "Some of these results are doubtful; see the notes after them.", "values": {"refractive_index_at_long_wavelengths": 2.6, "electronic_permittivity": 6.77, "refractive_index_at_589_nm": 2.62, "refractive_index_at_589_nm_by_polarisation": {"across c": 2.62, "along c": 2.63}, "birefringence_at_long_wavelengths": 0.192, "birefringence_at_589_nm": 0.015, "abbe_number": null, "onset_of_direct_absorption_at_1_per_μm_eV": 1.29, "onset_above_band_gap_eV": 0.1, "onset_of_direct_absorption_at_10_per_μm_eV": 1.57, "direct_absorption_at_589_nm_per_μm": 6.7, "efficiency_of_an_ideal_solar_cell_0.5_μm_thick_by_direct_absorption_percent": 29.8}, "structure": {"cell": {"a": 5.51, "c": 8.652}, "sites": [["Rb", "1a", 0, 0, 0], ["K", "1b", 0.5, 0.5, 0.2622], ["Eu", "2c", 0.5, 0, 0.632], ["Bi", "1a", 0, 0, 0.4209], ["Bi", "1b", 0.5, 0.5, 0.8456]], "relaxed_in": "r²SCAN+rVV10", "starting_structure": "a calculated one from the Open Quantum Materials Database"}, "ground_state": {"method": "r²SCAN+rVV10", "program": "dft", "energy_above_hull_meV_per_atom": 42, "magnetic_order": "ferromagnetic", "kind_of_order_is_decided_in_this_method": false}, "notes_on_the_results": {"notes": ["Spin–orbit coupling takes much of r²SCAN+rVV10's gap, so this spectrum, which lacks it, may be far from the real one.", "Every transition is moved up by 1.03 eV, which makes the least direct gap 1.24 eV, as in HSE06. The band gap in HSE06 is 1.19 eV, and without a phonon or the flip of a spin nothing is absorbed between the two.", "The transition across r²SCAN+rVV10's least direct gap, at M, is weak: its Kane energy 2|p|²/m is 0.05 eV, as a mean over polarisations (0.07 across c and 0.00 along c). That is summed over the 4 transitions within about 0.03 eV of the lowest. The first transition at that point whose mean Kane energy is 1 eV or more lies 1.91 eV higher.", "The polarisations' onsets lie close together: their spread, from where one reaches 1 per μm to where all do, is 0.05 eV.", "Up to 8 eV, the mean ε₂, smoothed by 0.1 eV, has peaks of 3.7 at 1.7 eV, 12 at 4.3 eV and 2.7 at 7.6 eV.", "Light of 589 nm lies above the direct gap, so the index there is the real part of a complex one, which we haven't tested and which can change fast with the wavelength. The mean index rises by 0.3821 from 656 to 486 nm, for an Abbe number of 4.3, which doesn't count, since the crystal absorbs at or near those wavelengths.", "Sunlight (AM1.5G) offers 40.5 mA/cm² above the band gap of 1.19 eV, of which a film 500 nm thick on a mirror, with no reflection at its front, absorbs 36.3 by direct transitions. With only the radiative loss of a perfect absorber with that gap, a film's efficiency would be 29.8%. That is as uncertain as the absorption near the edge.", "The shift exceeds the gap that it corrects, so the strength of the absorption near the edge is uncertain. Where that absorption is strong, the index is uncertain too, even at long wavelengths. In a magnet one shift for all transitions is crude, and those within an ion's own shell, which colour many such crystals, are missing. With Bi, spin–orbit coupling could lower the edge by anything from almost nothing to about 1.2 eV, and no value from this spectrum is corrected for that. If p, d or f levels of Bi form a band edge, spin–orbit coupling mixes them, which can brighten a weak or forbidden transition, though not one that parity forbids. r²SCAN+rVV10 misplaces the f levels of Eu, so the transitions from or to them are unreliable.", "The remaining notes are on the crystal's structure and ground state.", "The magnetic order is undecided, since the lowest states are too close to rank with confidence.", "The gap depends on the order: in r²SCAN+rVV10 and on the same k-points, another state, with opposed spins and no net moment, has a gap that is 0.10 eV wider."]}, "run_times": {"this_property": ["HSE06 single point with band energies (6 atoms, 32 k-points, bands at 2 k-points, spin-polarised): 27 s on 16 vCPUs (AMD EPYC).", "r²SCAN+rVV10 single point with independent-particle optics (6 atoms, 256 k-points, 116 bands, k·p interpolation between the k-points, spin-polarised): 1.7 min on 4 vCPUs (AMD EPYC).", "r²SCAN+rVV10 single point with independent-particle optics (6 atoms, 256 k-points, 1 k-point for the optics, 34 empty bands, spin-polarised): 95 s on 4 vCPUs (AMD EPYC).", "Together these used 20 vCPU-minutes."]}}